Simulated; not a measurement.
{"formula": "SrIn2Se4", "space_group": "Fddd", "property": "point defect", "of": {"defect": "Li on Sr's site", "site": ["Sr", "16f", 0.125, 0.3722, 0.125]}, "method": {"name": "r²SCAN+rVV10 supercell at one k-point, searched from several starting structures in PBEsol, corrected for its size, and set against HSE06's band edges", "program": "VASP 6.6.1, with our DFT code for the band edges and the permittivity, and pydefect 0.10.1 for the correction", "known_error": "Twenty-four acceptors' levels were 0.26 eV from measured ones on average, and mostly too deep, and localised holes were up to 0.8 eV too deep; formation energies were 0.5 eV off for Schottky and Frenkel pairs, nearly all in halides, and a like calculation of neutral oxygen vacancies was 0.8 eV off."}, "notes": ["The remaining notes are on the crystal's structure and ground state.", "The gap in r²SCAN+rVV10 is typically 20 to 30% too narrow, by our tests."], "caution": "Some of these results are doubtful; see the notes after them.", "values": {"host_band_gap_eV": 2.55, "stable_charges": [0, -1], "further_charges_may_be_stable": true, "transition_levels": [{"charges": "0/-1", "above_valence_band_eV": 0.52, "below_conduction_band_eV": 2.03, "kind": "hole localised at the defect"}], "formation_energy_with_fermi_level_at_valence_band_top_eV": {"0": 1.54, "-1": 2.06}, "formation_energy_with_fermi_level_in_mid_gap_eV": 0.78, "growth_for_these_energies": {"favours_the_defect": "most", "chemical_potentials_from_elements_at_0_K_eV": {"Li": -2.41, "Sr": -5.04}, "in_equilibrium_with": ["elemental Se", "solid LiIn₅Se₈ from Alexandria", "solid LiInSe₂ from the Materials Project"]}, "unpaired_electrons": {"0": 1, "-1": 0}, "capture_of_a_carrier": {"charge_before": 0, "captures": "electron", "zero_phonon_line_eV": 2.03, "relaxation_energy_eV": 0.4, "mean_phonon_energy_meV": 17, "huang_rhys_factor": 22.8, "classical_barrier_to_nonradiative_capture_eV": 1.68, "emission_peak_if_radiative_eV": 1.63, "emission_width_at_300_K_eV": 0.34}}, "structure": {"origin_choice": 2, "cell": {"a": 13.551, "b": 21.907, "c": 21.977}, "sites": [["Sr", "8a", 0.125, 0.125, 0.125], ["Sr", "8b", 0.125, 0.125, 0.625], ["Sr", "16f", 0.125, 0.3722, 0.125], ["In", "32h", 0.0883, 0.0001, 0.9458], ["In", "32h", 0.1248, 0.2506, 0.4888], ["Se", "32h", 0.0014, 0.0901, 0.4999], ["Se", "32h", 0.0012, 0.3409, 0.2498], ["Se", "32h", 0.0094, 0.0014, 0.1577], ["Se", "32h", 0.0178, 0.2514, 0.5889]], "relaxed_in": "r²SCAN+rVV10", "starting_structure": "a calculated one from the Materials Project"}, "ground_state": {"method": "r²SCAN+rVV10", "program": "our DFT code", "energy_above_hull_meV_per_atom": 0, "magnetic_order": "none"}, "notes_on_the_results": {"notes": ["Charges from +1 to −1 were calculated, in a supercell of 56 atoms whose images lie 12.9 Å apart. There, at one mean-value k-point, away from Γ, VASP relaxed eleven defect structures with PBEsol, and then, with r²SCAN+rVV10, the best at each charge that the defect held. A relaxation stops, often at its first step in the second functional, once it is predicted to gain under 4 meV more in the first or 8 meV in the second, and that gain is counted. One that runs out of steps may have up to 50 meV left. The size correction (after Kumagai and Oba) uses a static permittivity of 8.7 to 11.7 by axis. Of three sites it is on the one that is lowest at a charge of −1, by 0.00 and 0.01 eV in PBEsol. Its other charges were started only there, and on another site its levels may differ.", "Aligned by the mean electrostatic potential, HSE06's valence-band top lies 0.26 eV below r²SCAN+rVV10's, and its conduction-band bottom 0.16 eV above r²SCAN+rVV10's, whose gap is 2.13 eV with the supercell's settings. Unless it is said below, a deep level stays put while those edges move, so its depth changes by that edge's shift.", "At the level (0/−1) the hole is localised on a single Se (one with 2 In and 1 Sr neighbours). Its energy is taken from the orbital that it empties, in the distorted cell with that orbital filled, since r²SCAN would spread it out, and moves with the valence-band top from r²SCAN to HSE06. It isn't known whether the defect can turn positive, since no starting structure put a second hole into the first one's distortion.", "At a charge of −1, it has 4 Se at 2.80 to 3.14 Å, where Sr had 8 Se at 3.21 to 3.34 Å (of which 4 Se are now 3.50 to 3.97 Å away), and lies 0.8 Å off the site. At a charge of 0 the defect has the localised hole. 59% of its orbital is on one Se, with 11% on another Se nearby. The first Se's 2 bonds to In, of 2.59 Å, lengthen by 0.08 Å, and its bond to Sr, of 3.21 Å, lengthens by 0.02 Å. The Se moves 0.32 Å relative to those neighbours. Farther out, one Li at 3.97 Å moves most, by 0.76 Å.", "At a charge of 0 the defect can capture an electron from the conduction-band bottom, which frees 2.03 eV. The atoms then move, by 6.1 amu^½ Å in mass-weighted distance, and give 0.40 eV to phonons, so the emission peaks at 1.63 eV. Of that relaxation, 0.11 eV is the correction for the cell's size, mostly for the ions' polarisation beyond it. The motion and its forces are only those within the cell. By the forces that set off that motion, the phonons' mean energy is 17 meV, and so the Huang–Rhys factor is 23. That makes the band 0.20 eV wide at half its height in the cold, and 0.34 eV at 300 K. The two states' parabolas cross 1.7 eV up, which is the classical barrier to capture without light. Any error in HSE06's gap passes into these energies. Stiff modes rule the phonons' mean energy, so the Huang–Rhys factor is a lower bound. In our tests in GaN, this method's emission peaks were 0.15 to 0.9 eV too low.", "With the Fermi level less than 0.50 eV below the conduction-band bottom its energy is below zero, so it would form until it had pushed the Fermi level back.", "Only the nearest neighbours are listed, so longer bonds may be left out. HSE06 often makes so wide a gap too narrow, by a few tenths of an eV or, in the widest, by over 2 eV, so levels may lie further from one edge or both than is given, and one just inside the true gap may be missed. The edges' error also passes into the formation energies of charged states, and of those with a shallow or localised carrier."]}, "run_times": {"this_property": ["Our DFT code, r²SCAN single point, 2 runs (56 atoms): 53 s (2×2×2 k-mesh) and 74 s (3×3×3 k-mesh) on 4 vCPUs (Intel Xeon 6975P-C).", "Our DFT code, r²SCAN single point with band energies, 3 runs (56 atoms): from 82 s (3×3×3 k-mesh, bands at 4 k-points) to 6.0 min (2×2×2 k-mesh, bands at 12 k-points) on 4 vCPUs, summing to 11 min.", "Our DFT code, HSE06 single point with band energies (56 atoms, 4 k-points, bands at 2 k-points): 10 min on 32 vCPUs (AMD EPYC).", "Our DFT code, r²SCAN DFPT Γ-point phonons, permittivity and Born charges with their ground state (56 atoms, 16 k-points, further k-points of its own for the field's response): 14 min on 16 vCPUs (AMD EPYC).", "pydefect, finite-size charge corrections, 20 runs: 2 s each on 4 vCPUs, summing to 40 s.", "Its runs, timed or not, include those on the perfect crystal, and any on an element, but not those behind its hull of competing phases."]}}